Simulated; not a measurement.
{"property": "hyperfine couplings of a paramagnetic defect, as ESR and ENDOR would see them", "host": "diamond", "formula": "C", "defect": "Mg on a site of C next to a vacancy of C", "symbol": "Mg_C–v_C", "charge": -2, "spin_S": "1", "method": "Every coupling is calculated by DFT, and not measured, in the plane-wave PAW program VASP 6.6.1 (a patched build), with the tensors as in Szász, Hornos, Marsman and Gali (Phys. Rev. B 88, 075202). Each is under its method's name: the screened hybrid HSE06; DD-PBE0, an unscreened hybrid with a share of 1/ε∞ = 0.173 of exact exchange (with ε∞ from r²SCAN in our DFT code); the meta-GGA r²SCAN; or the GGA PBEsol. With less exact exchange a trapped carrier tends to spread further. The cell has 216 sites, on r²SCAN's lattice from our DFT code, with the Γ point alone, a cutoff of 405 eV and the PAW files C and Mg_pv. The starting structure and the spin came from an earlier search over sites, shapes and spins, in r²SCAN and HSE06 in our DFT code. HSE06 relaxed it at that spin, aiming at forces under 0.05 eV/Å. Each method was then made self-consistent at that one structure and spin, from HSE06's orbitals. The contact term includes VASP's perturbative term for the core's polarisation at C, which VASP finds with a GGA's potential in every method. It leaves out the frozen core's polarisation at Mg. The calculation is scalar-relativistic, with no spin–orbit coupling, and so has no g shift and no orbital term. It has no vibrations either. Nuclear spins, moments and abundances are from EasySpin's table, after Stone (IAEA INDC(NDS)-0658 and 0650).", "lab_check": "For nuclei other than transition-metal guests' own, the method passed its check against 73 measured couplings of 45 centres: HSE06's median error in a coupling's size was 7%, with 65 within 30%. DD-PBE0's was 7%, r²SCAN's 10% and PBEsol's 19%. HSE06's median error in 16 measured quadrupole couplings' sizes was 8%, and 58 of 71 centres had the point group of their source's model. Signs weren't checked, and many of the measured values were read from abstracts or from others' tables. Another 8 measured centres have no finished calculation.", "known_error": "In tests in HSE06 on a few centres, the largest coupling of the atom with the most spin changed by up to 7% in a cell twice as large (5 centres, in SiC, AlN, Si₃N₄ and HfO₂), by up to 3% with a higher cutoff and finer grids (9 centres), and by under 1% when relaxed further (10). In the first two of those tests, weaker couplings changed by up to 11% and 6%. All of those were at the Γ point. For five more centres in smaller cells of InGaZnO₄, In₂O₃ and ZnO, three of them at a mean-value point, the higher cutoff and finer grids changed none by over 4%. In narrower gaps the spin reaches further, and the errors are larger: for Se⁺ in Si, in PBEsol, 512 sites on a mesh changed the nearest Si's coupling by about 20%, and a weaker one by over a factor of two. Each PAW file was tested on a few small radicals or free ions, against all-electron X2C in PySCF in the same functional, with the coupling's operator by our own code. Each isotope below has VASP's error in a for the worst test with s-like spin, and for the worst with pure p or d spin, whose a comes from polarisation alone, where there was such a test. Those errors are percentages of the all-electron HSE06 value, and a positive one lies on the side away from zero. With p or d spin, much of r²SCAN's and PBEsol's difference from HSE06 in a is this error in the core's treatment, so b and the atoms' spins compare the functionals more fairly. The field gradients weren't tested in that way. Quadrupole couplings of B, Zn, Ga, Ge and In may be somewhat off. Searching 61 defects again, with three times the random moves, found a lower state at 7 of their 183 stable charges (4%).", "definitions": "Couplings are for H = S·A·I, with the state's whole spin S, and include the sign of the isotope's magnetic moment. The isotropic part a is the contact term. The axial part b is half of the dipolar principal value of largest size, so an axial tensor has a + 2b along its axis and a − b across it. At g = 2, 28.0 MHz splits a line by 1 mT. Vzz is the electric field gradient's principal value of largest size, and η is |Vxx − Vyy|/|Vzz|. In the methods other than HSE06, b and Vzz are from the principal values whose axes lie nearest to HSE06's. An atom's spin is the net spin, in electrons, of all the space that is nearer to it than to any other atom, so a vacancy's is shared among its neighbours. The parts by angular momentum are those within its PAW sphere, which misses much of a diffuse orbital and can take in some of a neighbour's. Places are in Å from the defect's middle. They and the axes are in the Cartesian frame of the primitive cell below. A small v is a vacancy.", "notes": ["A list of an atom's neighbours stops at twelve, so more can lie within its range of lengths."], "structure_in_HSE06": {"in_words": "One Mg lies about midway between a 4-fold site of C and a 4-fold site of C, both empty, with 12 C at 2.06 to 2.66 Å.", "atoms_as_element_x_y_z_spin": ["Mg 0.00 0.00 0.00 0.05", "C 1.41 -0.55 -1.41 0.25", "C -1.41 0.55 1.41 0.25", "C 0.55 -1.41 1.41 0.25", "C 1.41 1.41 0.55 0.25", "C -1.41 -1.41 -0.55 0.25", "C -0.55 1.41 -1.41 0.25"]}, "spin_on_all_atoms_by_element": {"HSE06": {"C": 1.95, "Mg": 0.05}, "DD-PBE0": {"C": 1.95, "Mg": 0.05}, "r²SCAN": {"C": 1.95, "Mg": 0.05}, "PBEsol": {"C": 1.93, "Mg": 0.07}}, "isotopes": {"²⁵Mg": {"I": "5/2", "γ/2π_MHz/T": -2.608, "Q_barn": 0.199, "natural_abundance_percent": 10.0, "tests_on_radicals": {"with s-like spin": {"all_electron_a_in_HSE06_MHz": -177, "VASP's_error_percent": {"HSE06": 0, "r²SCAN": -6, "PBEsol": 0}}, "VASP's_error_in_b_in_HSE06_percent": 1}}, "¹³C": {"I": "1/2", "γ/2π_MHz/T": 10.708, "natural_abundance_percent": 1.07, "tests_on_radicals": {"with s-like spin": {"all_electron_a_in_HSE06_MHz": 288, "VASP's_error_percent": {"HSE06": 1, "r²SCAN": 9, "PBEsol": 5}}, "with pure p spin": {"all_electron_a_in_HSE06_MHz": 83.2, "VASP's_error_percent": {"HSE06": 5, "r²SCAN": 40, "PBEsol": 19}}, "VASP's_error_in_b_in_HSE06_percent": 3}}}, "about_the_shells": "No symmetry was imposed on the runs. The approximate point group has those of the crystal's operations that keep the nearby atoms within 0.07 Å (0.2 Å in a flexible network, if its bonds match), and the main spins and their couplings within 15%, in HSE06 or on a mesh if one was run. Spins and tensors are averaged over it, since the supercell and its k-point often have less symmetry than the defect. Where they split like nuclei by more than that, the group found is too low. A shell is the nuclei of one element that lie about as far from the defect's middle and whose principal values match within about 5% of the largest, by symmetry or by chance. Its values are their mean, and its place, neighbours and axis are those of one of them. Only the defect's own atoms, those with the most spin and the most strongly coupled are given, and none that lies nearly as close to the defect's image in the next cell. The values are for one frozen structure, whose spin can be gathered on fewer atoms than ESR finds. A real centre that hops or tunnels between like distortions shows their average, and one on another of the host's sites may differ.", "approximate_point_group": "D3d", "shells": [{"nucleus": "²⁵Mg", "count": 1, "role": "the defect's own", "place_Å": "0.00 0.00 0.00", "from_the_nearest_atom_with_the_most_spin_Å": 2.06, "neighbours": "6 C at 2.06 to 2.07 Å", "spin_on_each_atom": {"HSE06": 0.048, "DD-PBE0": 0.052, "r²SCAN": 0.054, "PBEsol": 0.065}, "spin_in_its_sphere_in_HSE06": {"s": -0.009, "p": -0.013, "d": 0.05}, "isotropic_a_MHz": {"HSE06": 10.9, "DD-PBE0": 9.35, "r²SCAN": 7.19, "PBEsol": 4.69}, "axial_b_MHz": {"HSE06": -0.25, "DD-PBE0": -0.23, "r²SCAN": -0.15, "PBEsol": -0.17}, "principal_values_in_HSE06_MHz": [11.1, 11.1, 10.4], "axis_of_b_in_HSE06": "0.58 0.58 -0.58", "quadrupole_coupling_eQVzz/h_MHz": {"HSE06": -8.74, "DD-PBE0": -8.76, "r²SCAN": -10.2, "PBEsol": -8.28}, "η_in_HSE06": 0.0}, {"nucleus": "¹³C", "count": 6, "role": "the one with the most spin in HSE06", "place_Å": "-1.41 -1.41 -0.55", "neighbours": "3 C at 1.50 Å and 1 Mg at 2.07 Å", "spin_on_each_atom": {"HSE06": 0.253, "DD-PBE0": 0.247, "r²SCAN": 0.243, "PBEsol": 0.23}, "spin_in_its_sphere_in_HSE06": {"s": 0.018, "p": 0.158}, "isotropic_a_MHz": {"HSE06": 48.6, "DD-PBE0": 45.4, "r²SCAN": 47.4, "PBEsol": 37.8}, "core's_part_of_a_in_HSE06_MHz": -16.4, "axial_b_MHz": {"HSE06": 14.6, "DD-PBE0": 14.3, "r²SCAN": 14.3, "PBEsol": 13.0}, "principal_values_in_HSE06_MHz": [77.8, 34.1, 33.9], "axis_of_b_in_HSE06": "0.57 0.57 0.59"}, {"nucleus": "¹³C", "count": 6, "place_Å": "-0.45 3.12 -3.12", "from_the_nearest_atom_with_the_most_spin_Å": 2.43, "neighbours": "4 C at 1.53 to 1.55 Å", "spin_on_each_atom": {"HSE06": 0.015, "DD-PBE0": 0.015, "r²SCAN": 0.016, "PBEsol": 0.015}, "spin_in_its_sphere_in_HSE06": {"s": 0.002, "p": 0.01}, "isotropic_a_MHz": {"HSE06": 6.35, "DD-PBE0": 6.3, "r²SCAN": 7.17, "PBEsol": 6.29}, "core's_part_of_a_in_HSE06_MHz": -1.0, "axial_b_MHz": {"HSE06": 1.1, "DD-PBE0": 1.09, "r²SCAN": 1.16, "PBEsol": 1.05}, "principal_values_in_HSE06_MHz": [8.54, 5.25, 5.24], "axis_of_b_in_HSE06": "-0.46 0.63 -0.63"}, {"nucleus": "¹³C", "count": 12, "place_Å": "-2.25 1.33 -3.14", "from_the_nearest_atom_with_the_most_spin_Å": 2.42, "neighbours": "4 C at 1.53 to 1.55 Å", "spin_on_each_atom": {"HSE06": 0.015, "DD-PBE0": 0.015, "r²SCAN": 0.017, "PBEsol": 0.016}, "spin_in_its_sphere_in_HSE06": {"s": 0.002, "p": 0.01}, "isotropic_a_MHz": {"HSE06": 5.48, "DD-PBE0": 5.42, "r²SCAN": 6.26, "PBEsol": 5.23}, "core's_part_of_a_in_HSE06_MHz": -1.07, "axial_b_MHz": {"HSE06": 1.17, "DD-PBE0": 1.16, "r²SCAN": 1.25, "PBEsol": 1.13}, "principal_values_in_HSE06_MHz": [7.81, 4.34, 4.29], "axis_of_b_in_HSE06": "0.60 -0.49 0.63"}, {"nucleus": "¹³C", "count": 6, "place_Å": "0.42 2.22 -2.22", "from_the_nearest_atom_with_the_most_spin_Å": 1.5, "neighbours": "4 C at 1.50 to 1.55 Å", "spin_on_each_atom": {"HSE06": -0.003, "DD-PBE0": -0.002, "r²SCAN": -0.004, "PBEsol": 0.001}, "spin_in_its_sphere_in_HSE06": {"s": -0.002, "p": -0.006}, "isotropic_a_MHz": {"HSE06": -5.07, "DD-PBE0": -4.67, "r²SCAN": -5.12, "PBEsol": -3.79}, "core's_part_of_a_in_HSE06_MHz": 0.5, "axial_b_MHz": {"HSE06": 0.4, "DD-PBE0": 0.4, "r²SCAN": 0.4, "PBEsol": 0.41}, "principal_values_in_HSE06_MHz": [-5.58, -5.35, -4.27], "axis_of_b_in_HSE06": "-0.01 0.71 -0.71"}, {"nucleus": "¹³C", "count": 12, "place_Å": "-1.36 0.46 -2.24", "from_the_nearest_atom_with_the_most_spin_Å": 1.5, "neighbours": "4 C at 1.50 to 1.55 Å", "spin_on_each_atom": {"HSE06": 0.004, "DD-PBE0": 0.005, "r²SCAN": 0.004, "PBEsol": 0.008}, "spin_in_its_sphere_in_HSE06": {"s": -0.001, "p": 0.001}, "isotropic_a_MHz": {"HSE06": -3.67, "DD-PBE0": -3.26, "r²SCAN": -3.07, "PBEsol": -2.34}, "core's_part_of_a_in_HSE06_MHz": -0.19, "axial_b_MHz": {"HSE06": 0.67, "DD-PBE0": 0.68, "r²SCAN": 0.73, "PBEsol": 0.67}, "principal_values_in_HSE06_MHz": [-4.8, -3.88, -2.33], "axis_of_b_in_HSE06": "0.83 0.30 0.47"}], "zero_field_splitting": {"about": "It's for H = D(Sz² − S(S+1)/3) + E(Sx² − Sy²), and has only the electrons' magnetic dipole interaction, in one spin-polarised determinant. That leaves out spin–orbit coupling, which matters beside heavier atoms, or where two spins share one atom or a diatomic. It isn't corrected for spin contamination, which can change it by tens of per cent. A D or an E under about 150 MHz can be wholly the supercell's, and where E is near D/3, D's sign means little. Unless symmetry makes it zero, a small E beside a large D is rough, and is given only as a bound. It missed its check against 8 measured centres in diamond, SiC and h-BN: HSE06's median error in D's size was 42%, with 6 too large, and PBEsol's was 23%.", "D_MHz": {"HSE06": 970, "DD-PBE0": 915, "r²SCAN": 872, "PBEsol": 812}, "size_of_E_MHz": {"HSE06": 0, "DD-PBE0": 0, "r²SCAN": 0, "PBEsol": 0}, "axis_in_HSE06": "0.58 0.58 -0.58"}, "agreement_between_methods": {"about": "Each is against HSE06. The overlap is 1 − Σ|s − s′|/Σ(|s| + |s′|) over all atoms, and is 1 where their spins are the same. The counts and the mean are over the shells above that have a principal value of 5 MHz or more in HSE06, and the mean is of the changes' sizes, in the principal value whose axis lies nearest to that of HSE06's largest.", "DD-PBE0": {"overlap_of_the_atoms'_spins": 0.98, "shells_with_the_same_sign_of_a": "5 of 5", "same_strongest_shell": true, "mean_change_in_the_largest_principal_value_percent": 5}, "r²SCAN": {"overlap_of_the_atoms'_spins": 0.97, "shells_with_the_same_sign_of_a": "5 of 5", "same_strongest_shell": true, "mean_change_in_the_largest_principal_value_percent": 12}, "PBEsol": {"overlap_of_the_atoms'_spins": 0.93, "shells_with_the_same_sign_of_a": "5 of 5", "same_strongest_shell": true, "mean_change_in_the_largest_principal_value_percent": 20}}, "host_crystal": {"space_group": "Fd-3m", "primitive_cell_Å": ["0.0000 1.7799 -1.7799", "-1.7799 -1.7799 0.0000", "0.0000 1.7799 1.7799"], "supercell_matrix": [[-3, 0, 3], [-3, 0, -3], [-3, -6, -3]], "nearest_image_Å": 10.7}, "run_times": ["a rough start in PBEsol or PBEsol+U, an HSE06 relaxation, and the couplings in HSE06 and then in the three other methods, in VASP (215 atoms): 2,659 s on 16 vCPUs (AMD EPYC)."]}